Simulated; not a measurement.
{"formula": "CoN", "space_group": "F-43m", "property": "vacancy", "of": {"defect": "Co vacancy", "charge": 0}, "method": {"name": "r²SCAN supercell, relaxed in a fixed cell", "program": "our DFT code", "known_error": "In 25 pure metals the vacancy's energy was 0.3 eV from the measured one on average and up to 1.1 eV off; no alloy or metallic compound was checked, and of magnetic compounds only two oxides, whose O vacancies were 0.3 and 0.9 eV too high."}, "notes": ["It is in an antiferromagnetic supercell of 72 atoms that repeats every 9.4 Å.", "The remaining notes are on the crystal's structure and ground state.", "r²SCAN can give a metal moments that are too large, or that the real one lacks, and can choose the wrong order.", "r²SCAN puts the magnetic metals Cr, Fe and Co too low in energy beside many of their compounds, so this crystal's energy above the hull may be too high."], "caution": "Some of these results are doubtful; see the notes after them.", "structure": {"cell": {"a": 4.252}, "sites": [["Co", "4a", 0, 0, 0], ["N", "4c", 0.25, 0.25, 0.25]], "relaxed_in": "r²SCAN", "starting_structure": "a calculated one from the Materials Project"}, "values": {"formation_energy_with_its_atom_put_in_its_element_eV": 2.62, "the_same_with_no_atom_moved_eV": 3.24, "element_as": "ferromagnetic fcc Co (space group Fm-3m, lower in r²SCAN than its usual form)", "change_of_net_moment_muB": 0.6}, "ground_state": {"method": "r²SCAN", "program": "our DFT code", "energy_above_hull_meV_per_atom": 119, "magnetic_order": "antiferromagnetic"}, "repeats": [{"of": "a vacancy", "report": ["Vacancy of Co, by VASP in r²SCAN, with the atoms where our DFT code left them: 2.62 eV, against ferromagnetic fcc Co (space group Fm-3m, lower in r²SCAN than its usual form). It has a net moment of 0.63 μB.", "It ran on the relaxation's k-points, where it gave 2.62 eV, and takes the first calculation's correction for finer ones. Its own bands weren't checked for crowding by electrons or holes.", "The repeat keeps the first calculation's atoms and supercell, so it doesn't show whether a lower form was missed, or test the supercell's size."]}], "notes_on_the_results": {"notes": ["Relaxing moves the nearest atoms: 4 N by 0.15 Å outwards.", "A learned potential (PET-OMat) finds the crystal itself ready to distort, which may be its own error, so DFT started from the undistorted crystal. Other minima weren't looked for, and one may be lower.", "The crystal lies above a mixture that has elemental Co, so Co's chemical potential in it may be above the element's, which would raise the energy by as much.", "The remaining notes are on the crystal's structure and ground state.", "In its magnetic order, a distortion strains the crystal by up to 1.9%, which is averaged out in the structure that is given."]}, "run_times": {"this_property": ["The learned potential PET-OMat, relaxations of a supercell with a vacancy (71 atoms, 1 defect position): 29 s on 16 vCPUs (Intel Xeon).", "Our DFT code, r²SCAN relaxation in a fixed cell, 2 runs (3×3×3 k-mesh, spin-polarised): 3.9 min (72 atoms, 6 steps) and 4.1 min (71 atoms, 5 steps) on 16 vCPUs (AMD EPYC).", "Our DFT code, r²SCAN single point, 2 runs (spin-polarised): 35 s (4 atoms, 3,888 k-points) and 2.0 min (71 atoms, 3×3×3 k-mesh) on 16 vCPUs (AMD EPYC).", "Our DFT code, r²SCAN single point (4 atoms, 486 k-points, spin-polarised): 22 s on 4 vCPUs (AMD EPYC).", "Our DFT code, r²SCAN single point (71 atoms, 6×6×6 k-mesh, spin-polarised): 7.9 min on 32 vCPUs (AMD EPYC).", "Together these used 7.2 vCPU-hours.", "Its runs, timed or not, include those on the perfect crystal, but not any shared ones behind its element's energy."]}}